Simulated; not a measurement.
{"formula": "NiO", "space_group": "Fm-3m", "property": "the optical frequencies, with the atoms that move in each", "method": {"name": "lattice dynamics at Γ, starting from the crystal as relaxed in AM05", "program": "VASP 6.6.1", "run_in": "AM05", "as_run": ["VASP calculated the vibrations at Γ from displacements in AM05, for the relaxed crystal, in its magnetic order and averaged over that order's domains."], "in_general": "The harmonic frequencies at the zone centre of the primitive cell are calculated in the ground state's own method and magnetic order, for a metal or an insulator. They leave out the longitudinal shift, anharmonicity and the rest of the zone, so they can't show that a crystal is stable. Against 15 or more crystals' measurements, r²SCAN's and HSE06's highest frequency was typically 2 or 3% off, more if soft. Our DFT code gives the force constants, or VASP the forces on displaced atoms, from which our own scripts take them. The scripts impose the crystal's symmetry and the acoustic sum rule, and find the modes."}, "notes": ["VASP calculated the vibrations at Γ from displacements in AM05, for the relaxed crystal, in its magnetic order and averaged over that order's domains."], "structure": {"cell": {"a": 4.117}, "sites": [["Ni", "4a", 0, 0, 0], ["O", "4b", 0.5, 0.5, 0.5]], "relaxed_in": "AM05", "starting_structure": "a measured one from the Crystallography Open Database"}, "values": {"lowest_optical_vibration_at_Γ_in_cm⁻¹": 348, "highest_vibration_at_Γ_without_the_longitudinal_shift_in_cm⁻¹": 348}, "notes_on_the_results": {"notes": ["Optical vibrations at Γ in cm⁻¹: 348 (×3). Its kinetic energy is 79% O and 21% Ni. In a polar crystal these are the transverse frequencies.", "Each element's frequency in cm⁻¹, if one of its atoms moved in every primitive cell, all in step, with the other atoms held, as a root mean square over sites and directions: Ni 161 and O 308. That leaves out the forces between an atom and its own copies, the nearest 2.9 Å away, so an atom that moved alone could be far faster. The root mean square of all the frequencies at Γ, with the three acoustic ones as zero, is 246 cm⁻¹."]}, "run_times": {"this_calculation": ["VASP, AM05 forces in one displaced cell for Γ phonons, 2 runs (4 atoms, 1,323 k-points, spin-polarised): 83 s to 1.8 min each on 16 vCPUs."]}}